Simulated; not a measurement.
{"formula": "La3SbSe2", "space_group": "Immm", "property": "plasma frequency and Fermi velocity", "method": {"name": "r²SCAN+rVV10", "program": "The DFT code and BoltzTraP2 26.3.1", "known_error": "In our tests on 28 metals, its plasma frequencies missed the measured ones by 13% in the median and were mostly too high, most of all in the magnets Fe and FeSn, at 1.7 and 2.6 times the measured."}, "notes": ["BoltzTraP2 interpolated the bands from 454 irreducible k-points. The sums over the Fermi surface are at 300 K, without spin–orbit coupling. The plasma frequency is Drude's, unscreened. All electrons are taken to have one mean free path λ, which isn't calculated. Correlations that make electrons heavier are left out."], "structure": {"cell": {"a": 4.418, "b": 6.254, "c": 13.18}, "sites": [["La", "2a", 0, 0, 0], ["La", "4i", 0, 0, 0.3269], ["Sb", "2d", 0.5, 0, 0.5], ["Se", "4j", 0.5, 0, 0.1645]], "relaxed_in": "r²SCAN+rVV10", "starting_structure": "a calculated one from the Alexandria database"}, "values": {"plasma_frequency_eV": 4.31, "rms_fermi_velocity_1e5_m_per_s": 6.65, "resistivity_times_mean_free_path_1e-16_ohm_m2": 17.9, "lowest_plasma_frequency_eV": 4.11, "highest_plasma_frequency_eV": 4.53, "resistivity_times_mean_free_path_along_best_axis_1e-16_ohm_m2": 16.9, "resistivity_times_mean_free_path_along_worst_axis_1e-16_ohm_m2": 19.2}, "ground_state": {"method": "r²SCAN+rVV10", "program": "dft", "energy_above_hull_meV_per_atom": 8, "magnetic_order": "none"}, "notes_on_the_results": {"notes": ["The plasma frequency is 4.53 eV along b, 4.29 along a and 4.11 along c, with a root mean square of 4.31. On their own k-mesh, these sums have 0.49 states per eV and atom at the Fermi level.", "The resistivity times λ is 16.9 × 10⁻¹⁶ Ω m² along b, 17.8 along a and 19.2 along c, with a harmonic mean of 17.9."]}, "run_times": {"this_property": ["r²SCAN+rVV10 single point with band energies (6 atoms, 243 k-points, bands at 77 k-points): 20 s on 4 vCPUs (AMD EPYC).", "r²SCAN+rVV10 single point with band energies, 4 runs (6 atoms, 243 k-points): from 10 s (bands at 192 k-points) to 16 s (bands at 320 k-points) on 16 vCPUs (AMD EPYC), summing to 53 s.", "BoltzTraP2, band interpolation and Boltzmann transport, 3 runs (6 atoms, 4 bands): from 4 s (77 irreducible k-points) to 7 s (454 irreducible k-points) on 4 vCPUs (AMD EPYC), summing to 16 s.", "Together these used 17 vCPU-minutes."]}}